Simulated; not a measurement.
{"formula": "BiMgS2Br", "space_group": "C2/m", "property": "Bader charges", "method": {"name": "r²SCAN, with Bader's analysis of the density", "program": "our DFT code", "known_error": "In our tests on over 100 crystals, our DFT code's and VASP's mean charges of an element differed by 0.01 e in the median, and by about 0.3 e at most, in perchlorates, where our DFT code's match a calculation with all the electrons."}, "notes": ["A Bader charge is not an oxidation state: in a salt it's usually smaller, and in an alloy it also counts how the atoms share the space.", "Our own script averages the atoms' charges, and gives any maximum of the density on a bond between two like atoms of a non-metal or metalloid to those atoms.", "The values leave out spin–orbit coupling.", "The remaining notes are on the crystal's structure and ground state.", "Without spin–orbit coupling, the gap in r²SCAN of a compound of Pb, Bi or Po can be far wider than the real one, as it is in PbTe and Bi₂Te₃.", "With spin–orbit coupling a gap in r²SCAN is usually too narrow, so it needn't be nearer the real one than the gap without."], "values": {"mean_charges_e": {"Bi": 1.37, "Mg": 1.71, "S": -1.13, "Br": -0.81}, "mean_basin_volumes_Å3": {"Bi": 23.2, "Mg": 5.9, "S": 28.4, "Br": 34.6}}, "structure": {"cell": {"a": 12.755, "b": 3.929, "c": 9.615, "beta": 91.4}, "sites": [["Bi", "4i", 0.2886, 0, 0.1961], ["Mg", "2a", 0, 0, 0], ["Mg", "2c", 0, 0, 0.5], ["S", "4i", 0.0718, 0, 0.755], ["S", "4i", 0.3625, 0, 0.9475], ["Br", "4i", 0.3666, 0, 0.5636]], "relaxed_in": "r²SCAN", "starting_structure": "a calculated one, made by putting other elements into a structure from the Materials Project or the Crystallography Open Database and relaxing it with the learned potential PET-OMat"}, "ground_state": {"method": "r²SCAN", "program": "our DFT code", "energy_above_hull_meV_per_atom": 0, "magnetic_order": "none"}, "run_times": {"this_property": ["Our DFT code, r²SCAN single point with Bader charges (10 atoms, 160 k-points): 39 s on 4 vCPUs (Intel Xeon)."]}}